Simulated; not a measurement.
{"formula": "KTlZn2Cl8", "space_group": "C2/m", "property": "Bader charges", "method": {"name": "r²SCAN+rVV10, with Bader's analysis of the density", "program": "our DFT code", "known_error": "In our tests on over 100 crystals, our DFT code's and VASP's mean charges of an element differed by 0.01 e in the median, and by about 0.3 e at most, in perchlorates, where our DFT code's match a calculation with all the electrons."}, "notes": ["Sites are numbered by element in the order of the structure's list, and are given only where an element's atoms differ by 0.05 e or more.", "A Bader charge is not an oxidation state: in a salt it's usually smaller, and in an alloy it also counts how the atoms share the space.", "Our own script averages the atoms' charges, and gives any maximum of the density on a bond between two like atoms of a non-metal or metalloid to those atoms.", "The values leave out spin–orbit coupling.", "The remaining notes are on the crystal's structure and ground state.", "The gap of a halide in r²SCAN+rVV10 is typically 25 to 35% too narrow, by our tests."], "structure": {"cell": {"a": 10.033, "b": 7.138, "c": 9.034, "beta": 97.78}, "sites": [["K", "2a", 0, 0, 0], ["Tl", "2c", 0, 0, 0.5], ["Zn", "4i", 0.3823, 0, 0.7256], ["Cl", "4i", 0.2563, 0, 0.4962], ["Cl", "4i", 0.3103, 0, 0.9421], ["Cl", "8j", 0.0292, 0.2491, 0.7154]], "relaxed_in": "r²SCAN+rVV10", "starting_structure": "a calculated one from the Alexandria database"}, "values": {"mean_charges_e": {"K": 0.89, "Tl": 1.4, "Zn": 1.18, "Cl": -0.58}, "charges_of_unlike_sites_e": {"Cl1": -0.53, "Cl2": -0.65, "Cl3": -0.57}, "mean_basin_volumes_Å3": {"K": 22.4, "Tl": 17.7, "Zn": 12.7, "Cl": 30.8}}, "ground_state": {"method": "r²SCAN+rVV10", "program": "our DFT code", "energy_above_hull_meV_per_atom": 35, "magnetic_order": "none"}, "notes_on_the_results": {"notes": ["The basins leave out 3% of the cell, where the density is under 0.001 electrons per bohr³."]}, "run_times": {"this_property": ["Our DFT code, r²SCAN+rVV10 single point with Bader charges (12 atoms, 128 k-points): 16 s on 16 vCPUs (Intel Xeon)."]}}